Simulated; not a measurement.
{"material": "amorphous Si₉₂La₈ oxide", "family": "silicate glasses and oxynitrides", "design": {"base": "Si", "second": "La", "second_percent": 8, "third": null, "third_percent": 0, "fourth": null, "fourth_percent": 0, "nitrogen": 0}, "nominal_atomic_percent": {"La": 2.7, "O": 66.22, "Si": 31.08}, "method": "One cell of this glass, which learned potentials quenched from the melt and DFT then relaxed. One cell's values scatter about the glass's. Springs kept the hot anions from pairing. So fast a quench leaves more disorder than a real glass has, and the composition may really crystallise or unmix. VASP then calculated the cells in r²SCAN+rVV10 at one k-point, without spin. A cell counts as relaxed if no force is over 0.15 eV/Å. A learned potential proposes how the ions follow a strain or a field, and directions in which it slides are pinned. That can leave one cell's modulus a fifth too high. The moduli are Voigt's averages, an upper bound. Neighbours are counted within 1.32 times the cation's usual distance to its three nearest anions, and their means are over the cations. The mean bond length averages each kind of bond's median. The formation energy is from the elements' crystals and molecules, whose runs had their own cutoff and k-meshes, with no correction. The electrons' responses are plain r²SCAN's. The spectrum is of independent electrons on a finer mesh, with the empty bands raised by HSE06's shift. Tauc's line is fitted where α is 30,000 to 200,000 per cm, and no gap is given where it ends well below the cells' lowest transitions. The index is at 633 nm, from ε∞ in a finite field, with that spectrum's dispersion.", "check_against_measurements": {"summary": "Against measurements on dense films and bulk glasses of oxides and oxynitrides, this method's mean error, and its root-mean-square error in a change, were: density 1% low and 5% (45 cases); Young's modulus 18% low and 21% (29 cases); index 1% high and 3% (34 cases); dielectric constant κ 3% low and 37% (76 cases); Tauc gap 13% low and 23% (31 cases, and 1 with no value). Over amorphous materials of all sorts, they were 1% high and 2% for 50 bond lengths, and 1% high and 13% for 53 coordination numbers. No formation energy or thermal conductivity was compared.", "properties": {"density": {"bar": "met", "least_change_taken_as_resolved": "12%"}, "Young's modulus": {"bar": "missed, with an error in a change of 21% (23% among films), against a bar of 11% and 64% for predicting no change", "least_change_taken_as_resolved": "26%"}, "refractive index": {"bar": "missed, with an error in a change of 4.1% among films, against a bar of 3.5% and 19% for predicting no change", "least_change_taken_as_resolved": "7%"}, "dielectric constant κ": {"bar": "missed, with an error in a change of 37% (45% among films), against a bar of 15% and 90% for predicting no change", "least_change_taken_as_resolved": "57%"}, "Tauc gap": {"bar": "missed, with an error in a change of 23%, against a bar of 9% and 39% for predicting no change", "least_change_taken_as_resolved": "26%"}, "mean bond length": {"bar": "missed, with an error in a change of 2.7% among films, against a bar of 2% and 22% for predicting no change", "least_change_taken_as_resolved": "4%"}, "mean coordination number": {"bar": "missed, with an error in a change of 13% (15% among films), against a bar of 10% and 69% for predicting no change", "least_change_taken_as_resolved": "17%"}}}, "atoms_in_the_cell": {"La": 2, "O": 67, "Si": 32}, "density_g_per_cm3": 2.517, "youngs_modulus_gpa": 69.982, "mean_coordination": 4.088, "mean_bond_length_angstrom": 1.679, "formation_energy_ev_per_atom": -3.014, "bulk_modulus_gpa": 41.081, "shear_modulus_gpa": 28.773, "failures": [], "structure_from_the_learned_potential": {"cubic_cell_side_angstrom": 11.4, "positions_angstrom": {"La": [[7.308, 5.113, 5.801], [1.343, 8.391, 11.266]], "O": [[0.039, 6.54, 8.691], [11.018, 6.928, 11.249], [6.61, 8.387, 1.876], [8.875, 2.828, 8.29], [6.242, 0.736, 5.049], [5.012, 0.099, 9.519], [4.555, 3.434, 1.866], [4.699, 6.097, 5.977], [4.082, 8.048, 7.446], [6.428, 3.106, 3.813], [8.23, 1.331, 3.264], [6.859, 5.645, 9.751], [9.451, 0.688, 1.032], [10.764, 4.599, 4.997], [8.441, 8.859, 3.773], [10.656, 0.377, 3.43], [2.443, 1.025, 9.289], [8.82, 5.195, 7.293], [2.101, 7.487, 1.786], [7.182, 0.844, 11.01], [1.679, 1.387, 4.016], [10.399, 2.72, 2.384], [2.371, 7.002, 9.843], [8.963, 7.221, 9.725], [9.299, 0.515, 7.195], [8.19, 2.434, 5.672], [3.496, 7.452, 4.032], [6.983, 9.971, 6.469], [6.226, 7.357, 4.286], [5.059, 5.25, 3.603], [5.86, 3.58, 6.496], [10.858, 5.264, 2.448], [1.521, 4.443, 9.526], [1.458, 9.125, 3.746], [11.117, 3.834, 7.46], [10.768, 8.806, 5.306], [1.101, 10.711, 10.883], [2.648, 2.974, 11.399], [6.839, 1.365, 7.643], [0.346, 3.963, 0.444], [8.477, 7.851, 6.15], [9.658, 6.671, 4.213], [1.484, 3.678, 2.874], [4.682, 5.642, 8.522], [0.427, 1.972, 10.235], [8.157, 9.923, 0.368], [4.425, 10.168, 5.821], [6.599, 8.062, 10.739], [7.015, 7.924, 8.203], [1.673, 3.56, 5.556], [5.731, 3.25, 9.034], [9.189, 9.565, 8.02], [4.798, 4.428, 10.981], [3.197, 10.442, 8.018], [4.273, 1.563, 7.51], [5.57, 10.351, 0.373], [6.087, 9.929, 3.904], [3.774, 2.984, 4.235], [9.316, 11.394, 9.88], [0.985, 6.604, 4.129], [0.063, 11.244, 8.545], [2.35, 5.958, 7.445], [4.82, 1.631, 0.173], [1.977, 8.944, 6.255], [10.996, 2.034, 5.495], [9.925, 4.787, 9.714], [0.619, 11.003, 5.523]], "Si": [[5.512, 4.755, 9.576], [8.328, 1.781, 7.211], [7.371, 7.18, 9.624], [2.009, 7.633, 3.335], [10.999, 5.8, 3.945], [7.915, 8.894, 7.27], [5.927, 10.569, 5.378], [9.707, 4.217, 8.22], [2.174, 2.922, 4.142], [8.549, 0.022, 11.278], [4.764, 6.594, 4.43], [0.266, 0.857, 4.606], [0.857, 9.453, 5.21], [6.868, 8.622, 3.432], [10.343, 6.375, 9.933], [5.627, 0.391, 10.975], [9.869, 11.008, 8.418], [0.098, 3.857, 2.001], [7.256, 1.84, 4.441], [1.242, 3.323, 10.661], [5.627, 2.465, 7.616], [9.675, 1.284, 2.503], [3.889, 6.442, 7.387], [3.42, 9.387, 6.852], [3.742, 0.45, 8.576], [0.983, 0.47, 9.808], [4.201, 3.115, 0.338], [0.101, 3.518, 5.943], [1.576, 5.976, 8.916], [6.715, 9.189, 0.473], [9.402, 8.12, 4.851], [4.947, 3.656, 3.372]]}}, "structure_relaxed_by_dft": {"cubic_cell_side_angstrom": 11.404, "positions_angstrom": {"La": [[7.331, 5.099, 5.754], [1.354, 8.409, 11.281]], "O": [[0.021, 6.537, 8.66], [11.029, 6.936, 11.225], [6.637, 8.401, 1.876], [8.865, 2.825, 8.297], [6.243, 0.735, 5.05], [5.021, 0.124, 9.529], [4.538, 3.461, 1.875], [4.712, 6.115, 5.995], [4.079, 8.05, 7.474], [6.428, 3.086, 3.799], [8.245, 1.325, 3.266], [6.856, 5.658, 9.743], [9.466, 0.684, 1.034], [10.769, 4.585, 5.008], [8.455, 8.859, 3.789], [10.661, 0.344, 3.436], [2.445, 1.019, 9.303], [8.811, 5.185, 7.282], [2.105, 7.482, 1.795], [7.2, 0.855, 11.006], [1.676, 1.382, 4.017], [10.43, 2.699, 2.41], [2.352, 7.022, 9.815], [8.959, 7.226, 9.707], [9.296, 0.518, 7.184], [8.192, 2.436, 5.668], [3.496, 7.437, 4.039], [6.989, 9.98, 6.464], [6.234, 7.366, 4.288], [5.09, 5.243, 3.641], [5.864, 3.592, 6.476], [10.841, 5.247, 2.464], [1.506, 4.456, 9.522], [1.456, 9.112, 3.77], [11.109, 3.816, 7.472], [10.771, 8.795, 5.334], [1.06, 10.73, 10.884], [2.65, 2.976, 11.386], [6.829, 1.371, 7.633], [0.349, 3.953, 0.453], [8.469, 7.843, 6.166], [9.657, 6.662, 4.233], [1.491, 3.689, 2.889], [4.66, 5.641, 8.538], [0.422, 1.988, 10.215], [8.175, 9.931, 0.341], [4.427, 10.148, 5.81], [6.595, 8.066, 10.751], [6.999, 7.967, 8.224], [1.674, 3.546, 5.575], [5.741, 3.263, 9.023], [9.196, 9.575, 8.017], [4.804, 4.432, 10.986], [3.224, 10.461, 8.015], [4.265, 1.583, 7.512], [5.589, 10.372, 0.379], [6.1, 9.941, 3.896], [3.777, 2.984, 4.244], [9.339, 0.008, 9.873], [0.986, 6.588, 4.137], [0.069, 11.268, 8.522], [2.343, 5.951, 7.43], [4.834, 1.647, 0.193], [1.976, 8.939, 6.286], [10.996, 2.022, 5.493], [9.917, 4.797, 9.712], [0.623, 10.996, 5.538]], "Si": [[5.512, 4.761, 9.579], [8.322, 1.784, 7.209], [7.364, 7.195, 9.624], [2.008, 7.624, 3.348], [10.999, 5.789, 3.96], [7.913, 8.905, 7.274], [5.925, 10.571, 5.375], [9.697, 4.214, 8.221], [2.175, 2.916, 4.155], [8.57, 0.033, 11.27], [4.775, 6.6, 4.445], [0.266, 0.84, 4.61], [0.856, 9.442, 5.237], [6.882, 8.63, 3.435], [10.341, 6.385, 9.913], [5.642, 0.411, 10.985], [9.878, 11.02, 8.405], [0.104, 3.85, 2.012], [7.262, 1.831, 4.437], [1.238, 3.333, 10.659], [5.624, 2.482, 7.603], [9.693, 1.268, 2.511], [3.885, 6.445, 7.396], [3.427, 9.387, 6.863], [3.75, 0.466, 8.582], [0.972, 0.482, 9.798], [4.197, 3.127, 0.345], [0.099, 3.501, 5.956], [1.56, 5.983, 8.897], [6.73, 9.202, 0.471], [9.405, 8.113, 4.873], [4.949, 3.654, 3.381]]}}, "run_times": ["melt and quench on the learned potential PET-MAD-S 1.6 (with VASP's single points, to correct its pressure), 4 runs (98 to 100 atoms): 4,384 to 7,411 s each on 4 vCPUs (AMD EPYC, Intel Xeon).", "r²SCAN+rVV10 relaxation in VASP, 6 runs (98 to 101 atoms): 247 to 999 s each on 16 vCPUs (AMD EPYC, Intel Xeon).", "r²SCAN response to a field in VASP, 4 runs (98 to 101 atoms): 1,118 to 1,683 s each on 16 vCPUs (AMD EPYC, Intel Xeon).", "r²SCAN response to a field in VASP (again, by damped steps, as the Born charges had missed their sum rule), 2 runs (98 to 100 atoms): 1,205 to 2,065 s each on 16 vCPUs (AMD EPYC).", "r²SCAN+rVV10 force constants in VASP, 4 runs (98 to 101 atoms): 522 to 1,329 s each on 16 vCPUs (AMD EPYC, Intel Xeon).", "r²SCAN+rVV10 elastic constants in VASP, 6 runs (98 to 101 atoms): 887 to 1,448 s each on 16 vCPUs (AMD EPYC, Intel Xeon).", "HSE06 levels in VASP, 4 runs (98 to 101 atoms): 128 to 227 s each on 16 vCPUs (AMD EPYC, Intel Xeon).", "r²SCAN optical spectrum in VASP, 4 runs (98 to 101 atoms): 382 to 716 s each on 16 vCPUs (Intel Xeon).", "melt and quench on the learned potential PET-MAD-S 1.6, 2 runs (101 atoms): 4,483 to 4,592 s each on 4 vCPUs (AMD EPYC)."]}